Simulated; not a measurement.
{"material": "amorphous SiO₂/largely crystalline HfO₂ with an oxide layer of 75% B and 25% Pm", "family": "dipole layers between amorphous silica and largely crystalline hafnia", "design": {"dopant": "B", "codopant": "Pm", "share": 25}, "added_cations_1e14_per_cm2": {"B": 5.44, "Pm": 1.81}, "method": "Learned potentials made this structure. NEP89 quenched the two films, and PET-MAD relaxed them, and then, with every mass set to 25 u, melted the middle of the stack at 5000 K, held it at 3200 K for 4.5 ps, cooled it to 1400 K in 9 ps and then to 100 K, and relaxed it. r²SCAN in our DFT code at 500 eV (PAW, Γ point, dipole correction) then relaxed it for up to 12 steps, towards 0.12 eV/Å. Atoms tagged 0 stayed where the potentials put them, and those tagged 2 moved as one body. The undoped stacks' and crystalline oxides' values were calculated beforehand in our DFT code, with the same PAW files. A threshold shift is the vacuum step of a blank, which is the same stack with a layer of HfO₂, less this stack's. The learned potential is poor for open 4f shells, so it melted La in place of Pm, and only the DFT relaxation tells the two apart. There Pm is trivalent, with its 4f electrons held in the core, so their levels are left out of the gap.", "check_against_measurements": "This method missed its check: for six elements, differences between mean shifts were 0.32 V off, where 0.25 was allowed and predicting no change gives 0.44. That supports a large change's direction, and not its size. The other quantities are unchecked. No measured shift was compared for B. No measured shift was compared for Pm.", "limits": "There is no silicon channel, gate metal or fixed charge, and the layer was put at the interface by hand. The potentials have no explicit long-range electrostatics. PET-MAD's energies favour large dipoles more than r²SCAN's do, so it probably exaggerates differences between layers. The slab's free faces can set its gap. The melt's height is fixed by an assumed volume for each oxide, which the added thickness mostly repeats.", "note": "This is one small glass. Its step scatters from glass to glass by 0.6 to 1.2 V, depending on the layer, so only the mean of many is a prediction. A state's shares are as our DFT code divides it among the atoms, and another division would give other shares.", "caution": "Some of these results are doubtful; see the notes after them.", "zero_of_the_shifts": "The blank only adds HfO₂ to HfO₂, which should shift nothing, yet its vacuum step lies 0.26 ± 0.05 V from that of the stack with no layer, for an unknown cause. So the zero of these shifts is unsure by about that much, and those from the blank were mostly more negative than the measured ones.", "threshold_shift_of_all_cells_V": {"mean": -0.311, "standard_error": 0.077, "cells": 128, "mean_from_the_stack_with_no_layer": -0.047}, "r2SCAN": {"vacuum_step_hafnia_less_silica_eV": -1.922, "slab_gap_eV": 3.543, "highest_filled_state_shares": {"O": 0.95, "Si": 0.03, "Hf": 0.0, "B": 0.0, "Pm": 0.02}, "lowest_empty_state_shares": {"O": 0.39, "Si": 0.0, "Hf": 0.61, "B": 0.0, "Pm": 0.0}, "threshold_shift_V": 1.154, "largest_force_left_eV_per_angstrom": 0.058, "dopants": {"B": {"effective_coordination_number": 2.92, "oxygen_bond_angstrom": 1.374, "share_of_its_oxygens_on_Si": 0.44, "share_of_its_oxygens_on_Hf": 0.44}, "Pm": {"effective_coordination_number": 4.97, "oxygen_bond_angstrom": 2.384, "share_of_its_oxygens_on_Si": 0.55, "share_of_its_oxygens_on_Hf": 0.36}}, "Si_O_Si_bridges": 43, "oxygens_on_one_Si": 10, "O_O_bonds": 0}, "structure_from_the_learned_potentials": {"cell_angstrom": [10.5, 10.5, 29.0], "elements": "O Si Si O O Si Si O O Si O O O O O O Si Si O O O O O Si O O O O O Si O O Si Si Si O O O O O Si O Si O O Si O Si O O O O O O Si Si Si O Si O Si O O O O O Si Si Si O O O O O Hf O O O O O Hf O Hf O Hf O O O O Hf O O O O O Hf O Hf Hf O Hf O O Hf Hf O O O O Hf O O Hf O O Hf Hf O Hf Hf O Hf Hf O O O Hf O O O O Hf O Hf O O Hf Hf O O O O O O B B Pm B O O O B O O O O O O Pm B O O O B", "tags": "10001001011011011111001100001111101001110010110010011001110010110010011122221221212122121122222112222121121211221221121211111121211221122211111111111111111111111111", "positions_angstrom": [[1.364, 3.171, 10.798], [0.858, 0.258, 6.633], [0.683, 7.931, 6.285], [0.767, 7.976, 7.915], [4.994, 2.664, 11.86], [5.648, 7.048, 6.54], [1.409, 3.101, 6.698], [3.113, 6.494, 13.17], [6.904, 7.275, 5.487], [10.456, 0.923, 13.556], [8.263, 9.72, 11.8], [8.52, 2.298, 8.161], [5.397, 3.532, 14.29], [4.961, 0.037, 11.515], [2.857, 6.079, 8.005], [0.558, 10.447, 12.351], [1.499, 6.446, 13.277], [4.912, 1.469, 10.759], [7.809, 6.259, 12.043], [1.732, 8.949, 10.367], [10.346, 3.455, 6.44], [1.143, 9.414, 5.751], [1.118, 1.67, 14.384], [8.582, 9.173, 10.331], [4.306, 6.373, 5.884], [8.108, 4.556, 6.939], [7.948, 8.412, 7.572], [8.141, 2.042, 5.687], [4.907, 10.172, 14.139], [7.489, 2.488, 9.439], [9.325, 7.698, 10.711], [1.532, 5.751, 10.18], [4.422, 6.566, 12.147], [8.178, 8.204, 5.951], [4.531, 9.525, 12.712], [1.36, 10.481, 8.156], [1.685, 6.778, 5.757], [3.452, 1.619, 9.998], [7.057, 9.286, 9.59], [0.863, 7.811, 12.616], [8.206, 0.493, 6.241], [6.148, 6.028, 7.688], [5.848, 3.734, 12.729], [6.993, 0.261, 7.336], [1.097, 5.008, 12.647], [1.502, 9.206, 11.966], [1.627, 2.932, 8.285], [8.802, 3.104, 6.764], [9.866, 9.705, 9.461], [5.395, 8.51, 7.269], [6.852, 3.969, 9.19], [8.415, 2.265, 10.756], [3.961, 6.583, 10.565], [9.749, 0.4, 6.755], [2.838, 5.842, 6.411], [2.505, 2.891, 9.653], [8.697, 6.184, 10.741], [5.135, 8.005, 12.474], [6.639, 9.308, 8.004], [1.596, 1.596, 6.065], [0.77, 4.651, 11.1], [2.412, 4.269, 6.125], [2.922, 9.385, 12.668], [6.141, 1.579, 9.693], [9.667, 7.594, 5.762], [8.064, 9.692, 5.246], [3.032, 5.697, 9.564], [0.899, 9.18, 9.006], [7.376, 5.182, 8.256], [8.239, 6.115, 9.192], [5.319, 5.241, 12.38], [3.535, 4.156, 9.627], [4.599, 6.506, 21.942], [4.269, 8.255, 23.753], [3.12, 10.006, 23.328], [7.077, 4.756, 23.707], [8.88, 3.338, 18.554], [9.522, 8.259, 23.751], [7.12, 10.009, 21.748], [0.852, 2.843, 17.989], [0.456, 1.256, 22.221], [5.983, 6.599, 18.071], [5.713, 4.755, 22.229], [8.385, 8.513, 19.35], [3.123, 3.006, 23.325], [1.825, 4.761, 23.703], [3.228, 1.277, 19.832], [7.126, 6.5, 21.746], [5.897, 10.041, 18.108], [7.076, 10.002, 19.674], [4.596, 3.006, 21.934], [4.595, 10.009, 21.943], [9.847, 6.51, 21.938], [1.824, 1.256, 23.694], [9.521, 4.761, 23.754], [2.021, 9.984, 19.639], [3.403, 2.946, 17.855], [8.376, 6.506, 23.331], [5.711, 1.258, 22.232], [9.519, 1.252, 23.749], [8.374, 3.007, 23.336], [1.087, 4.608, 16.152], [1.871, 3.01, 21.741], [2.158, 2.987, 19.598], [4.772, 4.834, 18.244], [7.126, 3.007, 21.749], [3.302, 10.027, 18.103], [9.847, 3.01, 21.945], [0.705, 1.335, 20.12], [9.988, 1.387, 18.388], [9.84, 10.006, 21.932], [7.08, 8.256, 23.699], [10.304, 4.725, 18.021], [1.871, 10.003, 21.74], [1.875, 6.506, 21.741], [7.214, 2.864, 19.591], [7.242, 6.675, 19.58], [4.265, 1.261, 23.753], [4.527, 8.313, 18.066], [3.123, 6.505, 23.329], [3.349, 4.713, 19.766], [4.56, 1.189, 18.244], [2.173, 6.509, 19.563], [6.284, 4.777, 19.961], [0.737, 4.727, 19.915], [9.322, 0.757, 16.63], [0.462, 4.76, 22.226], [0.58, 6.411, 14.641], [1.828, 8.258, 23.698], [9.35, 1.965, 12.932], [0.688, 8.169, 20.076], [8.374, 10.005, 23.329], [7.077, 1.26, 23.708], [10.035, 8.126, 18.258], [5.925, 8.261, 20.1], [4.267, 4.752, 23.748], [0.46, 8.26, 22.223], [5.709, 8.257, 22.229], [9.391, 5.194, 15.963], [8.375, 1.053, 19.541], [5.907, 2.914, 18.138], [0.838, 6.593, 17.986], [8.91, 6.159, 18.608], [3.214, 8.242, 19.766], [8.035, 5.541, 15.488], [8.394, 2.504, 12.106], [8.647, 8.043, 13.301], [4.554, 10.124, 15.502], [9.711, 4.891, 10.858], [9.68, 10.262, 14.5], [0.449, 10.012, 18.336], [0.22, 5.4, 15.499], [7.417, 3.351, 12.618], [3.51, 6.487, 17.966], [4.515, 8.917, 16.125], [4.736, 4.571, 16.217], [7.103, 4.542, 15.692], [5.896, 1.255, 20.108], [2.73, 2.817, 15.578], [5.78, 4.269, 15.414], [9.498, 8.865, 16.426], [7.816, 6.699, 14.934], [4.291, 0.875, 16.111], [9.504, 10.13, 15.894]]}, "structure_after_r2SCAN": {"cell_angstrom": [10.5, 10.5, 29.0], "elements": "O Si Si O O Si Si O O Si O O O O O O Si Si O O O O O Si O O O O O Si O O Si Si Si O O O O O Si O Si O O Si O Si O O O O O O Si Si Si O Si O Si O O O O O Si Si Si O O O O O Hf O O O O O Hf O Hf O Hf O O O O Hf O O O O O Hf O Hf Hf O Hf O O Hf Hf O O O O Hf O O Hf O O Hf Hf O Hf Hf O Hf Hf O O O Hf O O O O Hf O Hf O O Hf Hf O O O O O O B B Pm B O O O B O O O O O O Pm B O O O B", "tags": "10001001011011011111001100001111101001110010110010011001110010110010011122221221212122121122222112222121121211221221121211111121211221122211111111111111111111111111", "positions_angstrom": [[1.441, 3.167, 10.819], [0.858, 0.258, 6.633], [0.683, 7.931, 6.285], [0.767, 7.976, 7.915], [5.039, 2.658, 11.699], [5.648, 7.048, 6.54], [1.409, 3.101, 6.698], [3.125, 6.486, 13.048], [6.904, 7.275, 5.487], [10.543, 0.982, 13.356], [8.299, 9.628, 11.838], [8.52, 2.298, 8.161], [5.31, 3.501, 14.119], [5.004, 0.004, 11.346], [2.857, 6.079, 8.005], [0.676, 10.561, 12.138], [1.508, 6.511, 13.161], [4.923, 1.443, 10.626], [8.061, 6.173, 12.158], [1.822, 8.934, 10.297], [10.346, 3.455, 6.44], [1.143, 9.414, 5.751], [1.189, 1.738, 14.186], [8.598, 9.137, 10.345], [4.306, 6.373, 5.884], [8.108, 4.556, 6.939], [7.948, 8.412, 7.572], [8.141, 2.042, 5.687], [5.011, 10.256, 13.958], [7.46, 2.474, 9.393], [9.37, 7.664, 10.676], [1.604, 5.751, 10.201], [4.468, 6.577, 12.056], [8.178, 8.204, 5.951], [4.604, 9.536, 12.577], [1.36, 10.481, 8.156], [1.685, 6.778, 5.757], [3.449, 1.586, 9.916], [7.081, 9.28, 9.591], [0.906, 7.902, 12.533], [8.206, 0.493, 6.241], [6.148, 6.028, 7.688], [5.86, 3.725, 12.591], [6.993, 0.261, 7.336], [1.031, 5.064, 12.602], [1.586, 9.269, 11.868], [1.627, 2.932, 8.285], [8.802, 3.104, 6.764], [9.883, 9.7, 9.492], [5.395, 8.51, 7.269], [6.852, 3.969, 9.19], [8.345, 2.199, 10.718], [4.034, 6.598, 10.476], [9.749, 0.4, 6.755], [2.838, 5.842, 6.411], [2.53, 2.882, 9.626], [8.769, 6.145, 10.744], [5.176, 8.007, 12.384], [6.639, 9.308, 8.004], [1.596, 1.596, 6.065], [0.799, 4.635, 11.053], [2.412, 4.269, 6.125], [2.99, 9.416, 12.603], [6.116, 1.556, 9.536], [9.667, 7.594, 5.762], [8.064, 9.692, 5.246], [3.078, 5.683, 9.539], [0.899, 9.18, 9.006], [7.376, 5.182, 8.256], [8.157, 6.129, 9.249], [5.386, 5.259, 12.27], [3.57, 4.139, 9.59], [4.443, 6.529, 21.611], [4.113, 8.279, 23.422], [2.964, 10.029, 22.996], [6.922, 4.779, 23.376], [8.73, 3.358, 18.237], [9.366, 8.282, 23.419], [6.964, 10.033, 21.416], [0.701, 2.871, 17.687], [0.3, 1.28, 21.89], [5.839, 6.626, 17.754], [5.557, 4.779, 21.897], [8.213, 8.536, 18.972], [2.967, 3.029, 22.994], [1.669, 4.785, 23.372], [3.072, 1.314, 19.525], [6.97, 6.523, 21.414], [5.75, 10.077, 17.779], [6.923, 10.026, 19.34], [4.44, 3.029, 21.603], [4.439, 10.032, 21.611], [9.692, 6.533, 21.606], [1.668, 1.28, 23.362], [9.365, 4.785, 23.422], [1.867, 10.016, 19.314], [3.264, 2.998, 17.57], [8.22, 6.53, 22.999], [5.555, 1.282, 21.901], [9.363, 1.275, 23.418], [8.219, 3.03, 23.004], [0.976, 4.582, 15.812], [1.715, 3.033, 21.41], [2.001, 3.019, 19.285], [4.622, 4.872, 17.966], [6.97, 3.03, 21.418], [3.158, 10.064, 17.805], [9.691, 3.034, 21.614], [0.544, 1.355, 19.796], [9.84, 1.413, 18.064], [9.685, 10.03, 21.601], [6.924, 8.279, 23.368], [10.149, 4.732, 17.704], [1.715, 10.027, 21.409], [1.719, 6.529, 21.409], [7.063, 2.886, 19.256], [7.093, 6.709, 19.247], [4.109, 1.284, 23.422], [4.375, 8.344, 17.749], [2.967, 6.528, 22.997], [3.194, 4.748, 19.476], [4.414, 1.224, 17.945], [2.016, 6.535, 19.24], [6.124, 4.801, 19.634], [0.579, 4.754, 19.604], [9.202, 0.771, 16.311], [0.306, 4.784, 21.895], [0.522, 6.534, 14.493], [1.672, 8.282, 23.366], [9.398, 2.018, 12.832], [0.523, 8.184, 19.745], [8.218, 10.029, 22.998], [6.921, 1.284, 23.377], [9.889, 8.133, 17.935], [5.766, 8.296, 19.771], [4.112, 4.775, 23.417], [0.304, 8.283, 21.891], [5.553, 8.281, 21.898], [9.283, 5.255, 15.673], [8.213, 1.077, 19.191], [5.774, 2.942, 17.805], [0.692, 6.599, 17.654], [8.768, 6.171, 18.312], [3.052, 8.27, 19.446], [7.905, 5.686, 15.273], [8.39, 2.504, 12.046], [8.871, 8.013, 13.286], [4.479, 10.199, 15.249], [9.763, 4.827, 10.687], [9.829, 10.262, 14.253], [0.298, 10.03, 18.023], [0.124, 5.444, 15.24], [7.432, 3.354, 12.573], [3.36, 6.513, 17.661], [4.344, 8.977, 15.833], [4.589, 4.646, 15.939], [6.972, 4.675, 15.432], [5.738, 1.28, 19.776], [2.715, 2.911, 15.323], [5.67, 4.33, 15.183], [9.412, 8.875, 16.094], [7.698, 6.897, 14.858], [4.16, 0.946, 15.834], [9.484, 10.153, 15.6]]}, "notes_on_the_results": {"known_limit": "Where our DFT code holds a lanthanide's 4f shell in the core, it uses pslibrary's PAW files with an added f projector. That projector was set by agreement with VASP, so a repeat in VASP isn't wholly independent. "}, "run_times": ["melt and quench of 2 cells with the learned potential PET-MAD, 64 runs (164 atoms): 3,337 to 7,454 s each on 4 vCPUs (AMD EPYC).", "r²SCAN relaxation in our DFT code, 128 runs (164 atoms): 127 to 736 s each on 16 vCPUs (AMD EPYC, Intel Xeon).", "HSE06 single point in our DFT code, 4 runs (164 atoms): 388 to 731 s each on 16 vCPUs (AMD EPYC, Intel Xeon)."]}